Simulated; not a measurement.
{"formula": "LaZr2Si4", "space_group": "Immm", "property": "electric field gradients and quadrupole couplings", "method": {"name": "r²SCAN", "program": "dft", "known_error": "In our tests on 74 crystals, 83 quadrupole couplings of various elements lay typically 10% from the measured ones, and within 25% four times in five, though small ones can be far off."}, "notes": ["The gradients are for atoms at rest. Vzz is the tensor's principal value of largest size. A coupling is the size of eQVzz/h, for the isotope's tabulated quadrupole moment Q (Stone, IAEA, INDC(NDS)-0833, 2021). A site's number counts its element's sites in the structure's order."], "caution": "Some of these results are doubtful; see the notes after them.", "values": {"sites": {"La": {"Vzz_1e21_V_per_m2": -2.19, "asymmetry": 0.89, "Vzz_axis": "along a", "isotope": "139La", "quadrupole_coupling_size_MHz": 10.9, "highest_NQR_line_MHz": 2.14}, "Zr": {"Vzz_1e21_V_per_m2": -4.31, "asymmetry": 0.6, "isotope": "91Zr", "quadrupole_coupling_size_MHz": 18.3, "highest_NQR_line_MHz": 5.18}, "Si1": {"Vzz_1e21_V_per_m2": -3.85, "asymmetry": 0.21}, "Si2": {"Vzz_1e21_V_per_m2": -2.34, "asymmetry": 0.59}}}, "structure": {"cell": {"a": 3.916, "b": 4.055, "c": 16.944}, "sites": [["La", "2a", 0, 0, 0], ["Zr", "4j", 0.5, 0, 0.1857], ["Si", "4i", 0, 0, 0.4281], ["Si", "4j", 0.5, 0, 0.3447]], "relaxed_in": "r²SCAN", "starting_structure": "a calculated one from the Alexandria database"}, "ground_state": {"method": "r²SCAN", "program": "dft", "energy_above_hull_meV_per_atom": 98, "magnetic_order": "none"}, "notes_on_the_results": {"notes": ["At Zr, Si1 and Si2, a coarser mesh of k-points may change the gradient by up to a quarter, or by 0.04 × 10²¹ V/m² where it is small.", "Where the asymmetry is near 1, Vzz's sign and axis say little."]}, "run_times": {"this_property": ["r²SCAN single point with electric field gradients, 2 runs (7 atoms): 9 s (1,600 k-points) and 18 s (3,087 k-points) on 16 vCPUs."]}}